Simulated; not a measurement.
{"series": "Exchange of H in SiH3(NEt2) with a co-reactant, in the gas", "what_changes": "the co-reactant", "about": "These values are gathered from the members' own records, and the series may have further members that aren't given here. A pair of members is compared in the methods that have both. The methods disagree on it if two put it in opposite orders, each by more than any stated margin, and it's otherwise too close to tell if one is within that margin. Signs are counted likewise. A percentage is null where the mean size is within the margin. Agreement between methods doesn't show that they're right.", "quantities": [{"quantity": "the reaction's enthalpy at 298 K, in kJ/mol", "methods_and_checks": ["Single points, in Gaussian bases, on PBE0-D3(BJ) structures, with shared vibrational and spin–orbit terms. CCSD(T) is in a triple-zeta basis, with MP2's correction to quadruple zeta. A member may never have been made. The check that follows covers only the members that are marked as within it. On 30 measured exchange enthalpies (nearly all the mean, per ligand, of replacing all of a centre's halides, methyls or hydrides with HF or water), ωB97M-V is off by a mean of 5 kJ/mol (11%), and passes the marks that were set beforehand."], "members": [{"member": "HF, which leaves F on the centre and gives H–H", "note": "It's within the check.", "ωB97M-V": -145.9, "PBE0-D3(BJ)": -135.6, "r²SCAN-D4": -150.4, "ωB97M(2)": -145.0, "CCSD(T)": -146.4}, {"member": "NH3, which leaves NH2 on the centre and gives H–H", "note": "It's within the check.", "ωB97M-V": -55.9, "PBE0-D3(BJ)": -50.8, "r²SCAN-D4": -58.1, "ωB97M(2)": -54.9, "CCSD(T)": -56.4}, {"member": "H2O, which leaves OH on the centre and gives H–H", "note": "It's within the check.", "ωB97M-V": -97.8, "PBE0-D3(BJ)": -90.1, "r²SCAN-D4": -101.6, "ωB97M(2)": -97.5, "CCSD(T)": -98.8}], "agreement": {"margin": 4.0, "all methods": {"on_each_member's_sign": {"agree": 3, "disagree": 0}, "on_each_pair's_order": {"agree": 3, "disagree": 0}}, "PBE0-D3(BJ) against ωB97M-V": {"on_each_member's_sign": {"agree": 3, "disagree": 0}, "on_each_pair's_order": {"agree": 3, "disagree": 0}, "mean_difference": 7.7, "mean_absolute_difference_as_percent_of_the_mean_size": 7.7, "mean_absolute_difference_in_changes_between_members_as_percent_of_their_mean_size": 5.8}, "r²SCAN-D4 against ωB97M-V": {"on_each_member's_sign": {"agree": 3, "disagree": 0}, "on_each_pair's_order": {"agree": 3, "disagree": 0}, "mean_difference": -3.5, "mean_absolute_difference_as_percent_of_the_mean_size": 3.5, "mean_absolute_difference_in_changes_between_members_as_percent_of_their_mean_size": 2.6}, "ωB97M(2) against ωB97M-V": {"on_each_member's_sign": {"agree": 3, "disagree": 0}, "on_each_pair's_order": {"agree": 3, "disagree": 0}, "mean_difference": 0.733, "mean_absolute_difference_as_percent_of_the_mean_size": 0.7, "mean_absolute_difference_in_changes_between_members_as_percent_of_their_mean_size": 0.8}, "CCSD(T) against ωB97M-V": {"on_each_member's_sign": {"agree": 3, "disagree": 0}, "on_each_pair's_order": {"agree": 3, "disagree": 0}, "mean_difference": -0.667, "mean_absolute_difference_as_percent_of_the_mean_size": 0.7, "mean_absolute_difference_in_changes_between_members_as_percent_of_their_mean_size": 0.6}}}, {"quantity": "the saddle point's enthalpy over the separate reactants at 298 K, in kJ/mol", "methods_and_checks": ["Single points, in Gaussian bases, on PBE0-D3(BJ) structures, with shared vibrational and spin–orbit terms. CCSD(T) is in a triple-zeta basis, with MP2's correction to quadruple zeta. A member may never have been made. The check that follows covers only the members that are marked as within it. A check on 9 measured activation energies (of β-hydride elimination from alkyls of B, Al and Ga, and of the decay of SiH4, Si2H6 and GeH4) missed its marks, as only 5 gave a saddle in PBE0. With ωB97M-V added for such saddles, 9 of the same cases give one, and ωB97M-V is off by a mean of 10 kJ/mol (6.3%), and most on Si2H6, whose saddle lies under its products. Its changes between like molecules are 83% off, and too few are clear for a verdict. Any complex of the two reactants isn't calculated here. Where a Lewis acid meets a base such as NH3 or H2O, the barrier from their complex can be higher by 100 kJ/mol or more."], "members": [{"member": "HF, which leaves F on the centre and gives H–H", "ωB97M-V": 93.1, "PBE0-D3(BJ)": 89.2, "r²SCAN-D4": 75.6, "ωB97M(2)": 99.6, "CCSD(T)": 105.0}, {"member": "NH3, which leaves NH2 on the centre and gives H–H", "ωB97M-V": 142.2, "PBE0-D3(BJ)": 127.7, "r²SCAN-D4": 125.8, "ωB97M(2)": 147.7, "CCSD(T)": 149.4}, {"member": "H2O, which leaves OH on the centre and gives H–H", "ωB97M-V": 122.8, "PBE0-D3(BJ)": 114.2, "r²SCAN-D4": 107.8, "ωB97M(2)": 128.6, "CCSD(T)": 131.2}], "agreement": {"margin": 4.0, "all methods": {"on_each_member's_sign": {"agree": 3, "disagree": 0}, "on_each_pair's_order": {"agree": 3, "disagree": 0}}, "PBE0-D3(BJ) against ωB97M-V": {"on_each_member's_sign": {"agree": 3, "disagree": 0}, "on_each_pair's_order": {"agree": 3, "disagree": 0}, "mean_difference": -9.0, "mean_absolute_difference_as_percent_of_the_mean_size": 7.5, "mean_absolute_difference_in_changes_between_members_as_percent_of_their_mean_size": 21.6}, "r²SCAN-D4 against ωB97M-V": {"on_each_member's_sign": {"agree": 3, "disagree": 0}, "on_each_pair's_order": {"agree": 3, "disagree": 0}, "mean_difference": -16.3, "mean_absolute_difference_as_percent_of_the_mean_size": 13.7, "mean_absolute_difference_in_changes_between_members_as_percent_of_their_mean_size": 5.1}, "ωB97M(2) against ωB97M-V": {"on_each_member's_sign": {"agree": 3, "disagree": 0}, "on_each_pair's_order": {"agree": 3, "disagree": 0}, "mean_difference": 5.93, "mean_absolute_difference_as_percent_of_the_mean_size": 5.0, "mean_absolute_difference_in_changes_between_members_as_percent_of_their_mean_size": 2.0}, "CCSD(T) against ωB97M-V": {"on_each_member's_sign": {"agree": 3, "disagree": 0}, "on_each_pair's_order": {"agree": 3, "disagree": 0}, "mean_difference": 9.17, "mean_absolute_difference_as_percent_of_the_mean_size": 7.7, "mean_absolute_difference_in_changes_between_members_as_percent_of_their_mean_size": 9.6}}}]}